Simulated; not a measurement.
{"formula": "ZrNiSb", "space_group": "F-43m", "property": "optical response and colour of a metal", "method": {"name": "r²SCAN", "program": "dft", "known_error": "In our tests on 21 metals, its reflectance near 633 nm missed the measured one by 4 percentage points in the median, but by 19 to 28 in copper, TiN and AuAl₂, and in an earlier test by 38 in VN."}, "notes": ["The spectrum is that of independent particles, without local fields or spin–orbit coupling. The free electrons' damping isn't calculated, but taken as 0.1 eV. The transitions between bands are smeared by 0.1 eV, and their lifetimes, which would smooth peaks and dips, are left out.", "A reflectance is a flat surface's at normal incidence, and the colour is that of its mirror reflection in daylight. They and ε are means over polarisations. The film is free-standing and has that mean ε, and the sunlight is AM1.5G. The sphere is far smaller than the wavelength, and a value for a range is a mean over photon energy.", "The lowest plasmon is taken as the first energy at which ε₁ rises through zero with an ε₂ under 2, or under 5 if that zero is sharp. The strongest peak of energy loss can lie far higher. Over 8 eV ε₁ often grazes zero, so the plasmon can be many eV wide, and another zero could have counted. Its energy hasn't been tested against measurement."], "values": {"unscreened_plasma_energy_of_free_electrons_eV": 4.46, "lowest_plasmon_eV": 16.72, "interband_onset_eV": null, "reflectance_percent": {"450 nm": 46, "550 nm": 42, "633 nm": 35, "650 nm": 34}, "permittivity_at_633_nm": {"ε1": 14, "ε2": 5.2}, "interband_ε2": {"0.5 eV": 11, "0.75 eV": 4.8, "1 eV": 4.3, "1.25 eV": 4.9, "1.5 eV": 4.2, "2 eV": 5.3, "3 eV": 18, "5 eV": 13}, "colour_CIELAB": {"L*": 70, "a*": -4, "b*": -6, "C*": 7}, "sunlight_absorbed_by_an_opaque_piece_percent": 57, "daylight_through_a_10_nm_film_percent": 34, "absorption_of_a_small_sphere_in_water_um2_per_um3": {"400 to 700 nm": 6.4, "700 to 1350 nm": 9.8}, "mean_interband_ε2_from_800_to_2500_nm": 5.3}, "structure": {"cell": {"a": 6.114}, "sites": [["Zr", "4a", 0, 0, 0], ["Ni", "4c", 0.25, 0.25, 0.25], ["Sb", "4b", 0.5, 0.5, 0.5]], "relaxed_in": "r²SCAN", "starting_structure": "a calculated one from the Open Quantum Materials Database"}, "ground_state": {"method": "r²SCAN", "program": "dft", "energy_above_hull_meV_per_atom": 37, "magnetic_order": "none"}, "notes_on_the_results": {"notes": ["The mean ε₁ first rises through zero at 1.14 eV, but with an ε₂ of 6.1 that is too damped to count as a plasmon. The lowest zero that is sharp, or has little loss, is the plasmon at 16.72 eV.", "Up to 8 eV, the mean ε₂ of the transitions between bands has local peaks of 22 at 3.3 eV and 15 at 4.3 eV. It is already over 1 at 0.3 eV, the lowest energy that is looked at, so no onset is given. A clear window, in which it stays under 1 just above the plasmon, is looked for only where the plasmon lies under 5 eV.", "Between 0.5 and 5 eV, a small sphere of it in water absorbs with its most prominent peak at 1.05 eV, where its cross-section for each volume is 18 μm² per μm³ and ε is −2.8 + 6.2i. By 5 eV that cross-section has risen further, to 38. The sphere's plasmon needs ε₁ near −3.5 and a small ε₂."]}, "run_times": {"this_property": ["r²SCAN single point with independent-particle optics (3 atoms, 1,024 k-points, 51 bands, k·p interpolation between the k-points): 38 s on 4 vCPUs (Intel Xeon)."]}}